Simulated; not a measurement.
{"fragment": "CH2", "formula": "CH2", "face": "PtSi(011)", "about": "Part of a network of reactions for the thermal atomic layer deposition of PtSi on itself. The slab was cut from the crystal at rev-vdW-DF2's lattice (a = 5.657, b = 3.626, c = 5.967 Å), and is 8.2 Å thick, with its lowest 50% of atoms held and Si outermost. In rev-vdW-DF2 it had the lowest surface energy of 37 endings of 9 low-index faces that aren't polar, each in its smallest cell, at chemical potentials midway between those of the film's equilibria with its two neighbouring solids. In rev-vdW-DF2's tests of this slab with Cl, CO and an adatom, a finer k-mesh than the energies' moved an energy of adsorption by up to 0.02 eV (1.4%), and more held layers by 0.11 eV (9.7%), where the percentages are of those energies' mean size.", "method": "Plane-wave PAW DFT. rev-vdW-DF2 made the structures and vibrations, from starts that learned potentials proposed, and r²SCAN+rVV10, optB88-vdW and RPBE are single points on those structures. optB88-vdW is close kin to rev-vdW-DF2, so their agreement shows little, and RPBE has no dispersion, so it binds large fragments too weakly. A star marks what is adsorbed. Each fragment is alone in its cell on a clean face, where a film that grows is crowded and rough. Energies are electronic, with no zero-point energy unless they say so. The slab is Pt48Si48, with its lowest 48 atoms held, in a cell of 1.58 nm² by 22.5 Å, with a dipole correction. Its k-mesh is 2×2 shifted for structures and 2×2 shifted for energies, which are extrapolated from a Gaussian smearing of 0.2 eV. Each energy had a search for lower electronic states. rev-vdW-DF2's also tested for a magnet, and the other methods have spin only where it found one. Free molecules and solids were relaxed in rev-vdW-DF2 too, in cells and meshes of their own, and each method has one cutoff for them and the slab. Atoms count as bonded within 1.22 times the sum of their covalent radii plus 0.1 Å, and hollows of different stacking aren't told apart. Wavenumbers are with the slab held still, so by the reduced mass the stretch of a bond to one of its atoms is too low, by up to about half where that atom is much the lighter.", "search": "The learned potential PET-MAD relaxed 32 starts, which were made by docking it at random sites. It then tried 16 changes to the lowest. Another learned potential relaxed 96 more starts. DFT relaxed 4 of the proposed structures.", "known_errors": ["Against 9 binding energies of H, O and small molecules on Ru, Rh and Ir, derived from measurements, the mean absolute error was 0.33 eV (29% of the mean size) in rev-vdW-DF2, 0.49 (43%) in r²SCAN+rVV10, 0.33 (29%) in optB88-vdW and 0.29 (25%) in RPBE. In rev-vdW-DF2, all of them were too strong. RPBE's error is mostly that of NH₃ and two alkanes, which it binds too weakly or not at all. In rev-vdW-DF2, 7 differences between them of over 0.2 eV (0.61 on average) were 25% off, and 100% had the right sign. So rev-vdW-DF2 missed our pass mark (0.2 eV and 25%, with differences under 50% off and 85% right in sign). Trends between faces are barely tested. No measured case had a halogen, a precursor or a large ligand, or was on Mo or a compound.", "A random 75 early fragments were searched again, about three times as hard and from another seed. In rev-vdW-DF2 that found a state over 0.1 eV lower (3% of a mean formation energy) in 6 of them, by at most 0.8 eV. The larger ones among them had had about 50 to 65 starts on PET-MAD, where later ones have 112."], "formation_energy_eV": {"reaction": "CH4(g) → CH2* + H2(g)", "rev-vdW-DF2": 0.94, "r²SCAN+rVV10": 0.92, "optB88-vdW": 0.95, "RPBE": 1.31, "range": "0.39 eV, 38% of their mean size (0.03 eV without RPBE)", "signs": "agree"}, "in_rev-vdW-DF2": {"bonded": "C to 1 Pt and 1 Si", "bonds_to_the_slab_Å": {"C1–Si(s)": [1.82], "C1–Pt(s)": [2.31]}, "own_bonds_Å": {"C1–H2": 1.09, "C1–H3": 1.09}, "bader_charge_e": -0.8, "bader_charges_e": {"C1": -0.9, "H2": 0.06, "H3": 0.05}, "work_function_eV": {"clean": 5.07, "with_it": 4.96}, "d_band_centre_of_the_bonded_atoms_when_clean_eV": -3.52, "largest_move_of_a_slab_atom_Å": 0.1, "wavenumbers_cm-1": "180 273 629 676 733 819 1333 3015 3103", "poses_and_their_eV_above_it_on_the_structures_mesh": [["C to 1 Pt and 1 Si", 0.0], ["C to 2 Si", 0.07]], "structure_Å": "C1 0.00 0.00 1.12; H2 1.03 -0.22 1.43; H3 -0.75 -0.26 1.87; Pt(s) -0.49 -1.04 -0.89; Si(s) -0.32 1.37 -0.03"}, "run_times": ["a search for a fragment's poses with the learned potential PET-MAD (99 atoms): 105 s on 16 vCPUs (AMD EPYC).", "relaxations with a learned potential, and not DFT (99 atoms): 9 s on one shared H100.", "rev-vdW-DF2 relaxation of a slab, 5 runs (96 to 99 atoms): 43 to 179 s each on 16 vCPUs (AMD EPYC, Intel Xeon).", "rev-vdW-DF2 single point on a slab, with a search for lower electronic states, 3 runs (96 to 99 atoms): 43 to 580 s each on 16 vCPUs (AMD EPYC).", "r²SCAN+rVV10 single point on a slab, with a search for lower electronic states, 2 runs (96 to 99 atoms): 122 to 204 s each on 16 vCPUs (AMD EPYC).", "optB88-vdW single point on a slab, with a search for lower electronic states, 2 runs (96 to 99 atoms): 37 to 54 s each on 16 vCPUs (AMD EPYC).", "RPBE single point on a slab, with a search for lower electronic states, 2 runs (96 to 99 atoms): 25 to 36 s each on 16 vCPUs (AMD EPYC).", "rev-vdW-DF2 force constants of an adsorbate by finite differences in the DFT code (99 atoms): 761 s on 16 vCPUs (Intel Xeon)."]}